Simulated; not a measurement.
{"formula": "La2GaN3", "space_group": "C2/c", "property": "vacancy", "of": {"defect": "Ga vacancy", "charge": 0}, "method": {"name": "r²SCAN supercell, relaxed in a fixed cell", "program": "dft", "known_error": "In 25 pure metals the vacancy's energy was 0.3 eV from the measured one on average and up to 1.1 eV off, and five vacancies other than O's in compounds with a gap were 0.2 to 1.1 eV too low; no alloy or metallic compound was checked, and of magnetic compounds only two oxides, whose O vacancies were 0.3 and 0.9 eV too high."}, "notes": ["It is in a supercell of 72 atoms that repeats every 10.2 Å.", "In the compound the chemical potential of Ga is at most its element's, and wherever it is lower, the vacancy costs less by as much.", "Only the neutral defect was calculated, though in a crystal with a gap a charged one may cost less.", "The remaining notes are on the crystal's structure and ground state.", "The gap in r²SCAN is typically 20 to 30% too narrow, by our tests."], "structure": {"cell": {"a": 5.714, "b": 10.932, "c": 11.993, "beta": 93.48}, "sites": [["La", "8f", 0.2391, 0.1053, 0.4252], ["La", "8f", 0.2395, 0.2068, 0.8491], ["Ga", "8f", 0.2308, 0.4985, 0.3372], ["N", "4e", 0, 0.5982, 0.25], ["N", "4e", 0, 0.9926, 0.25], ["N", "8f", 0.1741, 0.3229, 0.3703], ["N", "8f", 0.2176, 0.1005, 0.0286]], "relaxed_in": "r²SCAN", "starting_structure": "a calculated one from the Materials Project"}, "values": {"formation_energy_with_its_atom_put_in_its_element_eV": 4.61, "the_same_with_no_atom_moved_eV": 6.73, "element_as": "α-Ga (space group Cmce)", "change_of_net_moment_muB": 1.0}, "ground_state": {"method": "r²SCAN", "program": "dft", "energy_above_hull_meV_per_atom": 0, "magnetic_order": "none"}, "notes_on_the_results": {"notes": ["Relaxing moves the nearest atoms: 4 N by 0.07 to 0.24 Å outwards. That counts only the distance from the site, and the whole move is up to 2.90 Å. The distances that shorten by 0.4 Å or more, to under 3.6 Å, are 1 La–N from 3.12 to 2.40 Å, 1 N–N from 3.22 to 1.28 Å, 1 La–N from 3.83 to 2.51 Å, 1 La–N from 4.34 to 2.55 Å, 1 La–N from 5.59 to 2.84 Å, 1 Ga–N from 5.09 to 3.39 Å and 7 more, which may include new bonds.", "The crystal's gap in r²SCAN is 2.08 eV, and the vacancy leaves 2.0 electrons in it, about 0.4 eV above the valence band, and 2.0 empty states in it, about 1.3 eV above the valence band, and 1.0 empty states in it, about 1.8 eV above the valence band. Further filled levels lie up to about 0.3 eV above the valence band.", "A learned potential (PET-OMat) gave DFT its first guess. It also pushed the atoms around this vacancy to look for other minima, and the lowest that it reached in that way led DFT to the form that counts. Such a search can miss a still lower one. Eight further starting structures for DFT had a new bond between two of the vacancy's anions, or one anion moved into the empty site. Those gave no clearly lower form. Also relaxed: the same site from a starting structure with an anion in the empty site, 0.14 eV higher (its largest move is N's 2.02 Å, its shortest new contact is N–N at 1.32 Å and its highest filled level lies about 0.5 eV above the valence band); the same site from a starting structure with bonded anions, 0.30 eV higher (its largest move is N's 1.46 Å, its shortest new contact is N–N at 1.28 Å and its highest filled level lies about 0.8 eV above the valence band); the same site from a starting structure with bonded anions, 0.37 eV higher (its largest move is N's 1.51 Å, its shortest new contact is N–N at 1.33 Å and its highest filled level lies about 0.5 eV above the valence band); the same site from a starting structure with bonded anions, 0.52 eV higher; the same site from a starting structure with an anion in the empty site, 0.77 eV higher; the same site from a starting structure with an anion in the empty site, 0.82 eV higher; the same site from the undistorted crystal, 1.38 eV higher."]}, "run_times": {"this_property": ["The learned potential PET-OMat, relaxations of a supercell with a vacancy (71 atoms, 1 defect position): 51 s on 16 vCPUs (AMD EPYC).", "r²SCAN relaxation in a fixed cell, 22 runs (9 k-points): from 48 s (72 atoms, 6 steps) to 3.8 min (71 atoms, spin-polarised, 12 steps) on 16 vCPUs, summing to 36 min.", "r²SCAN single point, 25 runs (71 atoms, spin-polarised): from 45 s (9 k-points) to 2.5 min (18 k-points) on 16 vCPUs (AMD EPYC), summing to 26 min.", "r²SCAN single point (24 atoms, 27 k-points): 21 s on 4 vCPUs (AMD EPYC 9R45).", "r²SCAN single point (24 atoms, 54 k-points): 16 s on 16 vCPUs (Intel Xeon).", "Together these used 17 vCPU-hours.", "Its runs, timed or not, include those on the perfect crystal, but not any shared ones behind its element's energy."]}}